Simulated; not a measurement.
{"formula": "Cs4Ag2BiSb", "space_group": "Amm2", "property": "relaxed structure and formation energy", "method": {"name": "r²SCAN+rVV10", "program": "dft"}, "notes": ["A learned potential took the relaxation's first steps, and DFT finished it. No distortion of lower symmetry was looked for, except any that an order of spins or orbitals brings, so the crystal may be unstable against one.", "The values with spin–orbit coupling rest on a further run, with no atom moved. All the others leave it out.", "The hull is built from a list of measured and predicted phases of these elements, in the same method. Most of those were relaxed by a learned potential and then loosely by DFT, which in a few left the potential's cell as it was.", "In our tests the cohesive energies of 22 transition metals missed by 0.4 eV per atom on average, and a compound carries its elements' errors in proportion.", "Without spin–orbit coupling, which lowers free atoms of Tl, Pb, Bi and Po, the cohesive energy is too high.", "A label such as Cs1 counts that element's sites, in the structure's order.", "The formation energy is relative to bcc Cs, fcc Ag, rhombohedral Bi and rhombohedral Sb.", "Our list of phases has no other structure of this formula, so none was compared.", "The gap in r²SCAN+rVV10 is typically 20 to 30% too narrow, by our tests.", "With spin–orbit coupling a gap in r²SCAN+rVV10 is usually too narrow, so it needn't be nearer the real one than the gap without."], "values": {"formation_energy_eV_per_atom": -0.465, "energy_above_hull_meV_per_atom": 0, "cohesive_energy_eV_per_atom": 2.31, "band_gap_eV": 1.36, "gap_is_direct": false, "least_direct_gap_eV": 1.42, "density_g_per_cm3": 5.37, "volume_Å3_per_atom": 41.68, "magnetic_order": "none", "formation_energy_with_spin_orbit_eV_per_atom": -0.46, "band_gap_with_spin_orbit_eV": 1.2, "least_direct_gap_with_spin_orbit_eV": 1.35, "dimensions_of_bonding": 3, "is_polar": true, "nearest_neighbours_Å": {"Ag–Sb": 2.69, "Ag–Bi": 2.77, "Cs–Cs": 3.87, "Cs–Ag": 3.88}, "neighbours": {"Cs1": "7 Cs at 3.87 to 4.65 Å, 4 Ag (2 at 3.88 and 2 at 4.47 Å), 2 Bi at 3.94 and 3.99 Å and 2 Sb at 3.97 Å", "Cs2": "4 Ag (2 at 3.90 and 2 at 4.34 Å), 2 Sb at 3.91 Å, 7 Cs at 3.97 to 4.61 Å and 2 Bi at 4.02 Å", "Ag": "1 Sb at 2.69 Å, 1 Bi at 2.77 Å (Sb–Ag–Bi 177°), 2 Ag at 3.23 and 3.56 Å and 8 Cs at 3.88 to 4.47 Å", "Bi": "2 Ag at 2.77 Å (80° apart) and 8 Cs (2 at 3.94, 2 at 3.99 and 4 at 4.02 Å)", "Sb": "2 Ag at 2.69 Å (74° apart) and 8 Cs (4 at 3.91 and 4 at 3.97 Å)"}, "lowest_mixture_of_other_formulas": [{"formula": "Cs2AgBi", "space_group": "Cmcm", "share_of_atoms": 0.5, "formation_energy_eV_per_atom": -0.427, "structure_is_by_analogy": true}, {"formula": "Cs2AgSb", "space_group": "Cmcm", "share_of_atoms": 0.5, "formation_energy_eV_per_atom": -0.504, "structure_is_by_analogy": true}], "energy_above_that_mixture_meV_per_atom": 0}, "structure": {"cell": {"a": 6.797, "b": 11.607, "c": 8.452}, "sites": [["Cs", "4d", 0, 0.1669, 0], ["Cs", "4e", 0.5, 0.1709, 0.3153], ["Ag", "4c", 0.2621, 0, 0.663], ["Bi", "2a", 0, 0, 0.4128], ["Sb", "2b", 0.5, 0, 0.9169]], "relaxed_in": "r²SCAN+rVV10", "before_relaxation": {"source": "a calculated one from the Open Quantum Materials Database", "space_group": "Amm2", "cell": {"a": 6.942, "b": 11.703, "c": 8.581}, "sites": [["Cs", "4d", 0, 0.1684, 0], ["Cs", "4e", 0.5, 0.1699, 0.3116], ["Ag", "4c", 0.2536, 0, 0.6601], ["Bi", "2a", 0, 0, 0.4048], ["Sb", "2b", 0.5, 0, 0.9072]]}}, "notes_on_the_results": {"notes": ["The relaxed crystal is itself among the listed phases, one from OQMD.", "No moments survive from a start with parallel spins.", "The band gap is indirect, from Γ to the zone-boundary point k = (0, 0.5, 0.5). The least direct gap lies at Γ. Here k is in the reciprocal axes of the conventional cell."], "on_the_method": {"known_error": "On compounds with a large volume per atom in our tests, it missed measured formation enthalpies by 0.06 eV per atom and volumes by 1.7% on average. Its competing phases and elements may have used any of our builds. Put on one zero, their energies agreed within 0.13 meV per atom in nine of ten, but about one magnetic run in fifty ended in another state."}}, "run_times": {"relaxation_and_ground_state": ["The learned potential PET-MAD, first guess at the structure, which DFT may not use (8 atoms): 15 s on 4 vCPUs (AMD EPYC).", "r²SCAN+rVV10 single point, 2 runs (8 atoms): 20 s (3×3×3 k-mesh) and 25 s (36 k-points, spin-polarised) on 4 vCPUs (Intel Xeon).", "r²SCAN+rVV10 relaxation (8 atoms, 36 k-points, 6 steps): 37 s on 4 vCPUs (Intel Xeon).", "r²SCAN+rVV10 relaxation (8 atoms, 144 k-points, 4 steps): 19 s on 16 vCPUs (Intel Xeon).", "r²SCAN+rVV10 single point with band energies (8 atoms, 36 k-points, bands at 59 k-points): 14 s on 16 vCPUs (Intel Xeon).", "r²SCAN+rVV10 single point with band energies (8 atoms, 36 k-points, bands at 21 k-points): 40 s on 4 vCPUs (Intel Xeon).", "r²SCAN+rVV10+SOC single point with band energies, 2 runs (8 atoms, 3×3×3 k-mesh): 9 s (with a search for the band edges over many further k-points) and 18 s (bands at 11 k-points) on 16 vCPUs.", "Together these used 25 vCPU-minutes."]}}